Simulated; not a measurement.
{"formula": "Mn2Rh3Ge", "space_group": "P-3m1", "property": "relaxed structure and formation energy", "method": {"name": "r²SCAN", "program": "dft", "known_error": "On magnetic metals in our tests, it missed measured formation enthalpies by 0.08 eV per atom and volumes by 2% on average. Its competing phases and elements may have used any of our builds. Put on one zero, their energies agreed within 0.13 meV per atom in nine of ten, but about one magnetic run in fifty ended in another state."}, "notes": ["A learned potential took the relaxation's first steps, and DFT finished it. No distortion of lower symmetry was looked for, except any that an order of spins or orbitals brings, so the crystal may be unstable against one.", "The hull is built from a list of measured and predicted phases of these elements, in the same method. Most of those were relaxed by a learned potential and then loosely by DFT, which in a few left the potential's cell as it was.", "In our tests the cohesive energies of 22 transition metals missed by 0.4 eV per atom on average, and a compound carries its elements' errors in proportion.", "The states at the Fermi level are averaged over about 0.1 eV.", "A label such as Rh1 counts that element's sites, in the structure's order.", "The formation energy is relative to antiferromagnetic δ-Mn (lower in r²SCAN than its usual form), fcc Rh and diamond Ge.", "r²SCAN can give a metal moments that are too large, or that the real one lacks, and can choose the wrong order.", "r²SCAN's large moments on Mn made several metals' volumes over 5% too large in our tests."], "values": {"formation_energy_eV_per_atom": -0.575, "energy_above_hull_meV_per_atom": 0, "cohesive_energy_eV_per_atom": 5.02, "band_gap_eV": 0.0, "states_at_fermi_level_per_eV_per_atom": 0.25, "unenhanced_sommerfeld_coefficient_mJ_per_K2_per_mol_of_atoms": 0.58, "density_g_per_cm3": 9.86, "volume_Å3_per_atom": 13.79, "magnetic_order": "ferromagnetic", "kind_of_order_is_decided_in_this_method": true, "net_moment_μB_per_formula_unit": 9.13, "dimensions_of_bonding": 3, "is_polar": false, "nearest_neighbours_Å": {"Mn–Rh": 2.6, "Rh–Ge": 2.6}, "neighbours": {"Mn": "8 Rh at 2.60 to 2.64 Å, 3 Mn at 2.99 Å and 3 Ge at 3.04 Å", "Rh1": "6 Mn at 2.60 Å, 2 Ge at 2.62 Å and 6 Rh at 3.04 Å", "Rh2": "3 Ge at 2.60 Å, 5 Mn (1 at 2.62, 1 at 2.63 and 3 at 2.64 Å) and 6 Rh (3 at 2.98 and 3 at 3.04 Å)", "Ge": "8 Rh (6 at 2.60 and 2 at 2.62 Å) and 6 Mn at 3.04 Å"}, "lowest_mixture_of_other_formulas": [{"formula": "Mn3Rh4Ge", "space_group": "I4/mmm", "share_of_atoms": 0.667, "formation_energy_eV_per_atom": -0.542, "structure_is_from": "Alexandria"}, {"formula": "Rh2MnGe", "space_group": "Fm-3m", "share_of_atoms": 0.333, "formation_energy_eV_per_atom": -0.586, "structure_is_from": "the Materials Project"}], "energy_above_that_mixture_meV_per_atom": -18}, "structure": {"cell": {"a": 4.267, "c": 5.248}, "sites": [["Mn", "2d", "1/3", "2/3", 0.1608], ["Rh", "1a", 0, 0, 0], ["Rh", "2d", "1/3", "2/3", 0.6605], ["Ge", "1b", 0, 0, 0.5]], "relaxed_in": "r²SCAN", "before_relaxation": {"source": "a guess, made by putting other elements into another crystal's structure, and relaxing or resizing it with learned potentials", "space_group": "P-3m1", "cell": {"a": 4.277, "c": 5.237}, "sites": [["Mn", "2d", "1/3", "2/3", 0.1605], ["Rh", "1a", 0, 0, 0], ["Rh", "2d", "1/3", "2/3", 0.6579], ["Ge", "1b", 0, 0, 0.5]]}}, "notes_on_the_results": {"notes": ["Another structure of this formula, one from Alexandria in space group Cmmm, lies 21 meV per atom above the crystal.", "The relaxed crystal is itself among the listed phases, one built by analogy with a form of Mg₂Rh₃Ge.", "Its electrons could fill whole bands, but these overlap the next by at least 1.20 eV."]}, "run_times": {"relaxation_and_ground_state": ["The learned potential PET-OMat, first guess at the structure, which DFT may not use (6 atoms): 11 s on 4 vCPUs (AMD EPYC).", "r²SCAN single point, 10 runs (spin-polarised): from 6 s (6 atoms, 135 k-points) to 26 s (6 atoms, 1,152 k-points) on 4 vCPUs (AMD EPYC), summing to 1.8 min.", "r²SCAN single point, 6 runs (spin-polarised): from 9 s (12 atoms, 224 k-points, light settings) to 25 s (24 atoms, 128 k-points, light settings) on 16 vCPUs (AMD EPYC), summing to 80 s.", "r²SCAN relaxation, 4 runs (spin-polarised): from 10 s (6 atoms, 525 k-points, 5 steps) to 18 s (12 atoms, 224 k-points, 6 steps) on 16 vCPUs (AMD EPYC), summing to 50 s.", "r²SCAN single point with band energies (6 atoms, 1,152 k-points, bands at 250 k-points, spin-polarised): 13 s on 16 vCPUs (AMD EPYC).", "Together these used 46 vCPU-minutes."]}}